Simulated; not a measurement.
{"formula": "YAl3N4", "space_group": "Cm", "property": "infrared spectrum", "method": {"name": "r²SCAN, from the harmonic vibrations at Γ and the Born charges", "program": "dft", "known_error": "In our tests of r²SCAN on 200 measured infrared and Raman lines of 41 crystals, half of the frequencies were within 1.6% and nine in ten within 7%, soft ones worst, but no intensity was compared with a measurement."}, "notes": ["By symmetry, the optical modes are 14A′ + 7A″, seen in both Raman and infrared spectra.", "The lines are at their harmonic, transverse frequencies. Stability away from Γ wasn't calculated. Intensities are areas, averaged over directions and for a mole of the formula as it's written. A relative one has the largest as 100. Brackets give the direction of the field that is absorbed. Only the main shares of the kinetic energy are given. A line with no motion named may still stretch bonds.", "The remaining notes are on the crystal's structure and ground state.", "The gap in r²SCAN is typically 20 to 30% too narrow, by our tests."], "structure": {"cell": {"a": 11.845, "b": 3.27, "c": 5.734, "beta": 118.32}, "sites": [["Y", "2a", 0, 0, 0], ["Al", "2a", 0.236, 0, 0.8851], ["Al", "2a", 0.4981, 0, 0.4855], ["Al", "2a", 0.7509, 0, 0.4139], ["N", "2a", 0.0531, 0, 0.6809], ["N", "2a", 0.3038, 0, 0.2897], ["N", "2a", 0.5733, 0, 0.2668], ["N", "2a", 0.7878, 0, 0.784]], "relaxed_in": "r²SCAN", "starting_structure": "an ordered model of a disordered alloy, made by putting other elements into a structure from the Materials Project or the Crystallography Open Database and relaxing it with the learned potential PET-OMat"}, "values": {"infrared_active_lines": 21, "strongest_line_cm-1": 604, "its_intensity_km_per_mol": 1839, "total_intensity_km_per_mol": 9061, "highest_polar_longitudinal_frequency_cm-1": 837, "lines": [{"frequency_cm-1": 145, "symmetry": "A″ (∥ b)", "relative_intensity": 0, "raman_active": true, "kinetic_energy": "Y 46%, Al 30%, N 24%"}, {"frequency_cm-1": 167, "symmetry": "A′ (⊥ b)", "relative_intensity": 0, "raman_active": true, "kinetic_energy": "Al 41%, Y 40%, N 19%"}, {"frequency_cm-1": 179, "symmetry": "A′ (⊥ b)", "relative_intensity": 0, "raman_active": true, "kinetic_energy": "Al 45%, Y 35%, N 21%"}, {"frequency_cm-1": 266, "symmetry": "A″ (∥ b)", "relative_intensity": 0, "raman_active": true, "kinetic_energy": "Al 76%, N 23%"}, {"frequency_cm-1": 279, "symmetry": "A′ (⊥ b)", "relative_intensity": 0, "raman_active": true, "kinetic_energy": "Al 68%, N 32%"}, {"frequency_cm-1": 291, "symmetry": "A″ (∥ b)", "relative_intensity": 0, "raman_active": true, "kinetic_energy": "Al 79%, N 19%"}, {"frequency_cm-1": 392, "symmetry": "A′ (⊥ b)", "relative_intensity": 40, "raman_active": true, "kinetic_energy": "Al 51%, N 43%", "motion": "stretches Al–N"}, {"frequency_cm-1": 435, "symmetry": "A′ (⊥ b)", "relative_intensity": 26, "raman_active": true, "kinetic_energy": "Al 71%, N 22%"}, {"frequency_cm-1": 476, "symmetry": "A′ (⊥ b)", "relative_intensity": 7, "raman_active": true, "kinetic_energy": "Al 57%, N 26%, Y 17%"}, {"frequency_cm-1": 502, "symmetry": "A″ (∥ b)", "relative_intensity": 24, "raman_active": true, "kinetic_energy": "N 82%, Al 18%", "motion": "stretches Al–N"}, {"frequency_cm-1": 516, "symmetry": "A′ (⊥ b)", "relative_intensity": 33, "raman_active": true, "kinetic_energy": "N 54%, Al 44%", "motion": "stretches Al–N"}, {"frequency_cm-1": 539, "symmetry": "A′ (⊥ b)", "relative_intensity": 28, "raman_active": true, "kinetic_energy": "N 51%, Al 39%"}, {"frequency_cm-1": 566, "symmetry": "A″ (∥ b)", "relative_intensity": 20, "raman_active": true, "kinetic_energy": "N 69%, Al 29%", "motion": "stretches Al–N"}, {"frequency_cm-1": 581, "symmetry": "A′ (⊥ b)", "relative_intensity": 76, "raman_active": true, "kinetic_energy": "N 72%, Al 26%"}, {"frequency_cm-1": 603, "symmetry": "A′ (⊥ b)", "relative_intensity": 4, "raman_active": true, "kinetic_energy": "N 72%, Al 28%", "motion": "stretches Al–N"}, {"frequency_cm-1": 604, "symmetry": "A″ (∥ b)", "relative_intensity": 100, "raman_active": true, "kinetic_energy": "N 84%"}, {"frequency_cm-1": 618, "symmetry": "A″ (∥ b)", "relative_intensity": 16, "raman_active": true, "kinetic_energy": "N 74%, Al 26%", "motion": "stretches Al–N"}, {"frequency_cm-1": 620, "symmetry": "A′ (⊥ b)", "relative_intensity": 79, "raman_active": true, "kinetic_energy": "N 70%, Al 29%"}, {"frequency_cm-1": 651, "symmetry": "A′ (⊥ b)", "relative_intensity": 5, "raman_active": true, "kinetic_energy": "N 89%", "motion": "stretches Al–N"}, {"frequency_cm-1": 719, "symmetry": "A′ (⊥ b)", "relative_intensity": 26, "raman_active": true, "kinetic_energy": "N 87%", "motion": "stretches Al–N"}, {"frequency_cm-1": 749, "symmetry": "A′ (⊥ b)", "relative_intensity": 10, "raman_active": true, "kinetic_energy": "N 93%"}]}, "ground_state": {"method": "r²SCAN", "program": "dft", "energy_above_hull_meV_per_atom": 276, "magnetic_order": "none"}, "notes_on_the_results": {"notes": ["The Born charges, as means over directions and each element's atoms, are 3.07 for Y, 2.67 for Al and −2.77 for N."]}, "run_times": {"this_property": ["r²SCAN DFPT Γ-point phonons, permittivity and Born charges with their ground state (8 atoms, 96 k-points, further k-points of its own for the field's response): 10 s on 16 vCPUs (AMD EPYC)."]}}